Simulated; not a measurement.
{"formula": "Tl2Ag2ThTe4", "space_group": "C2/m", "property": "orbital make-up of the electronic states", "method": {"name": "r²SCAN+rVV10, with Löwdin's projections of the states", "program": "our DFT code", "known_error": "In our tests on 61 crystals, our DFT code and VASP agreed within 0.05 eV on a centre and 1 point on a share nine times in ten, but another choice of orbitals often changes a share by 10 to 60% of itself, and typically moves a centre by 0.1 eV, or by 0.3 for an early metal's d and 0.7 for a metal's p."}, "notes": ["Our DFT code projects the states on free atoms' orbitals, made orthogonal by Löwdin's method, and our own script averages over energy, so counts and shares are approximate.", "A shell's centre is the mean energy of the middle 80% of its filled states, over all its element's atoms, and its marks are the means around their 10% and 90% points. Its count includes its share of the bonds, so a formally empty shell has one too.", "The shares of the highest filled and the lowest empty state are means over any states that are degenerate with them. Those within 0.3 eV can differ, since a flatter band nearby can outweigh that state.", "In reality the 5f states of Th are much changed by spin–orbit coupling and by correlation, which are left out, so their figures are only a rough guide.", "The rest of the states lies in shells that aren't named, such as most elements' outer s, or in no orbital, as between the atoms. Most metals' empty p shells aren't projected on, so their neighbours' counts and shares take in part of that weight.", "The d shell of Th is wide enough to take in part of the neighbours' states, so its weight in the filled states can be too high.", "The f shell of Th is empty in the free atom, so its count is mixed in from other states, and its weight in the filled states depends much on the projection.", "r²SCAN puts the empty f levels of Th too low, so their share of the lowest empty states can be too high.", "These states are calculated without spin–orbit coupling, which would split Te 5p, Th 5f, Th 6d and Tl 6p.", "The remaining notes are on the crystal's structure and ground state.", "r²SCAN+rVV10 puts Cu's and Ag's filled d levels too high, so such a compound's gap is typically 0.6 to 1.1 eV too narrow, and can close."], "values": {"filled_shells": {"Tl 6s": {"electrons_per_atom": 1.9, "centre_eV": -4.95, "lower_mark_eV": -6.0, "upper_mark_eV": -1.4}, "Tl 6p": {"electrons_per_atom": 1.1, "centre_eV": null, "lower_mark_eV": null, "upper_mark_eV": -1.1}, "Ag 4d": {"electrons_per_atom": 9.9, "centre_eV": -4.12, "lower_mark_eV": -4.8, "upper_mark_eV": -2.6}, "Th 6d": {"electrons_per_atom": 2.5, "centre_eV": null, "lower_mark_eV": null, "upper_mark_eV": -1.1}, "Th 5f": {"electrons_per_atom": 0.6, "centre_eV": -1.23, "lower_mark_eV": -4.1, "upper_mark_eV": -0.4}, "Te 5s": {"electrons_per_atom": 1.7, "centre_eV": -10.76, "lower_mark_eV": -11.5, "upper_mark_eV": -8.1}, "Te 5p": {"electrons_per_atom": 4.5, "centre_eV": -2.17, "lower_mark_eV": -4.7, "upper_mark_eV": -0.6}}, "shares_within_0.3_eV_of_the_valence_band_top_percent": {"Te 5p": 69, "Ag 4d": 14, "Th 5f": 5, "Th 6d": 4, "Tl 6s": 3, "Tl 6p": 3, "the rest": 2}, "shares_within_0.3_eV_of_the_conduction_band_bottom_percent": {"Th 6d": 60, "Tl 6p": 12, "Te 5p": 10, "Th 5f": 7, "Te 5s": 2, "Ag 4d": 1, "the rest": 9}, "shares_of_the_highest_filled_state_percent": {"Te 5p": 77, "Ag 4d": 16, "Th 5f": 4, "Tl 6p": 2, "the rest": 1}, "shares_of_the_lowest_empty_state_percent": {"Th 6d": 80, "Te 5p": 8, "Tl 6p": 1, "Te 5s": 1, "the rest": 9}}, "structure": {"cell": {"a": 16.079, "b": 4.492, "c": 8.415, "beta": 111.1}, "sites": [["Tl", "4i", 0.1339, 0, 0.5752], ["Ag", "4i", 0.3124, 0, 0.0028], ["Th", "2a", 0, 0, 0], ["Te", "4i", 0.2053, 0, 0.2181], ["Te", "4i", 0.4861, 0, 0.2494]], "relaxed_in": "r²SCAN+rVV10", "starting_structure": "a calculated one from the Alexandria database"}, "ground_state": {"method": "r²SCAN+rVV10", "program": "our DFT code", "energy_above_hull_meV_per_atom": 12, "magnetic_order": "none"}, "notes_on_the_results": {"notes": ["Part of Tl 6p lies far down, among the s bands, which pull its lower mark down to −10.9 eV, and can pull its centre too, which comes out at −3.88 eV, so neither is given as a value.", "Part of Th 6d lies far down, among the s bands, which pull its lower mark down to −9.5 eV, and can pull its centre too, which comes out at −3.07 eV, so neither is given as a value.", "Energies are from the valence-band top, and states are counted down to −12 eV, or −17 for Tl 6s, Tl 6p, Th 6d, Te 5s and Te 5p. A shell may have gaps between its marks, so its centre is a mean and needn't be a level. Weight in a distant band can pull a mark far out, and the centre too.", "The remaining notes are on the crystal's structure and ground state.", "The crystal lies 12 meV per atom above another structure of this formula, one from our own calculations in space group C2/m too but with its atoms arranged differently."]}, "run_times": {"this_property": ["Our DFT code, r²SCAN+rVV10 single point with density of states (9 atoms, 144 k-points, 1,183-point k-mesh for the density of states): 28 s on 16 vCPUs (AMD EPYC)."]}}